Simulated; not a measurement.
{"formula": "Ta5MoMn4", "space_group": "P4/mmm", "property": "electric field gradients and quadrupole couplings", "method": {"name": "r²SCAN", "program": "dft", "known_error": "In our tests on 74 crystals, 83 quadrupole couplings of various elements lay typically 10% from the measured ones, and within 25% four times in five, though small ones can be far off."}, "notes": ["The gradients are for atoms at rest. Vzz is the tensor's principal value of largest size. A coupling is the size of eQVzz/h, for the isotope's tabulated quadrupole moment Q (Stone, IAEA, INDC(NDS)-0833, 2021). A site's number counts its element's sites in the structure's order.", "Spin–orbit coupling is left out, which can move the gradients at and beside Ta. In our tests it moved some heavy elements' by next to nothing, and Bi's in Bi₂Se₃ by over half."], "caution": "Some of these results are doubtful; see the notes after them.", "structure": {"cell": {"a": 3.079, "c": 15.462}, "sites": [["Ta", "1a", 0, 0, 0], ["Ta", "2g", 0, 0, 0.1961], ["Ta", "2g", 0, 0, 0.3928], ["Mo", "1d", 0.5, 0.5, 0.5], ["Mn", "2h", 0.5, 0.5, 0.0978], ["Mn", "2h", 0.5, 0.5, 0.2933]], "relaxed_in": "r²SCAN", "starting_structure": "a calculated one from the Alexandria database"}, "values": {"sites": {"Ta1": {"Vzz_1e21_V_per_m2": null}, "Ta2": {"Vzz_1e21_V_per_m2": -0.04}, "Ta3": {"Vzz_1e21_V_per_m2": 2.31, "asymmetry": 0.0, "isotope": "181Ta", "quadrupole_coupling_size_MHz": 177, "highest_NQR_line_MHz": 38.0}, "Mo": {"Vzz_1e21_V_per_m2": 4.18, "asymmetry": 0.0, "isotope": "95Mo", "quadrupole_coupling_size_MHz": 2.22, "highest_NQR_line_MHz": 0.666}, "Mn1": {"Vzz_1e21_V_per_m2": -0.84, "asymmetry": 0.0, "Vzz_axis": "along c", "isotope": "55Mn", "quadrupole_coupling_size_MHz": 6.73, "highest_NQR_line_MHz": 2.02}, "Mn2": {"Vzz_1e21_V_per_m2": -1.26, "asymmetry": 0.0, "Vzz_axis": "along c", "isotope": "55Mn", "quadrupole_coupling_size_MHz": 10.0, "highest_NQR_line_MHz": 3.01}}}, "ground_state": {"method": "r²SCAN", "program": "dft", "energy_above_hull_meV_per_atom": 37, "magnetic_order": "none"}, "notes_on_the_results": {"notes": ["In 10²¹ V/m², Vzz comes out as −0.15 (asymmetry 0.00) at Ta1. That isn't given as a value, since it changes much with the k-points.", "By Löwdin's projections, Mn1's d orbitals hold 5.98 electrons, and dxy + dx²−y² − (dxz + dyz)/2 − dz² is −0.02, with z along the axis of Vzz; Mn2's d orbitals hold 5.98 electrons, and dxy + dx²−y² − (dxz + dyz)/2 − dz² is −0.03, with z along the axis of Vzz. These counts move charge from anions to cations, so they compare only between sites with like neighbours, and to about 0.03 electron. A positive imbalance makes Vzz more positive, but uneven p orbitals, which aren't counted, often outweigh it.", "At Ta2, Ta3 and Mo, a coarser mesh of k-points may change the gradient by up to a quarter, or by 0.04 × 10²¹ V/m² where it is small.", "At Ta2 the asymmetry comes out as 0.00, and 181Ta's coupling and highest NQR line as 2.75 and 0.588 MHz. Only Vzz is given as a value, and it shows only that the gradient is near zero, since in a metal so small a one may be mostly the k-mesh's noise."]}, "run_times": {"this_property": ["r²SCAN single point with electric field gradients, 2 runs (10 atoms): 15 s (1,350 k-points) and 19 s (2,704 k-points) on 16 vCPUs (AMD EPYC).", "r²SCAN single point (10 atoms, 576 k-points): 32 s on 4 vCPUs (AMD EPYC).", "Together these used 11 vCPU-minutes."]}}